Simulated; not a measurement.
{"formula": "Ca2YPaSb4", "space_group": "P2/m", "property": "Bader charges", "method": {"name": "r²SCAN+rVV10, with Bader's analysis of the density", "program": "our DFT code", "known_error": "In our tests on over 100 crystals, our DFT code's and VASP's mean charges of an element differed by 0.01 e in the median, and by about 0.3 e at most, in perchlorates, where our DFT code's match a calculation with all the electrons."}, "notes": ["Sites are numbered by element in the order of the structure's list, and are given only where an element's atoms differ by 0.05 e or more.", "A Bader charge is not an oxidation state: in a salt it's usually smaller, and in an alloy it also counts how the atoms share the space.", "Our own script averages the atoms' charges, and gives any maximum of the density on a bond between two like atoms of a non-metal or metalloid to those atoms.", "The values leave out spin–orbit coupling.", "The remaining notes are on the crystal's structure and ground state.", "Few compounds of Pa have been made, so a missing competing phase is likelier than usual.", "The ground state's two gaps alone don't show whether spin–orbit coupling has inverted the bands.", "With spin–orbit coupling a gap in r²SCAN+rVV10 is usually too narrow, unless the bands are inverted, so it needn't be nearer the real one than the gap without."], "caution": "The crystal's structure or ground state is in some doubt; see the notes after the results.", "values": {"mean_charges_e": {"Ca": 1.42, "Y": 1.75, "Pa": 1.72, "Sb": -1.58}, "charges_of_unlike_sites_e": {"Sb1": -1.62, "Sb2": -1.53}, "mean_basin_volumes_Å3": {"Ca": 15.0, "Y": 17.0, "Pa": 23.5, "Sb": 44.1}}, "structure": {"cell": {"a": 7.629, "b": 4.454, "c": 7.7, "beta": 109.33}, "sites": [["Ca", "1a", 0, 0, 0], ["Ca", "1e", 0.5, 0.5, 0], ["Y", "1f", 0, 0.5, 0.5], ["Pa", "1g", 0.5, 0, 0.5], ["Sb", "2m", 0.2516, 0, 0.7367], ["Sb", "2n", 0.2594, 0.5, 0.2645]], "relaxed_in": "r²SCAN+rVV10", "starting_structure": "a calculated one from the Alexandria database"}, "ground_state": {"method": "r²SCAN+rVV10", "program": "our DFT code", "energy_above_hull_meV_per_atom": 7, "magnetic_order": "none"}, "notes_on_the_results": {"notes": ["The remaining notes are on the crystal's structure and ground state.", "In r²SCAN+rVV10, a gap as narrow as this crystal's is often half the real one, or less."]}, "run_times": {"this_property": ["Our DFT code, r²SCAN+rVV10 single point with Bader charges (8 atoms, 144 k-points): 57 s on 4 vCPUs (Intel Xeon)."]}}